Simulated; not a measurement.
{"formula": "Ba2CuAu6Bi", "space_group": "C2/m", "property": "electric field gradients and quadrupole couplings", "method": {"name": "r²SCAN", "program": "dft", "known_error": "These runs use's own PAW data, which differ from the ground state's."}, "notes": ["Spin–orbit coupling is left out, which can move the gradients at and beside Au and Bi. In our tests it moved some heavy elements' by next to nothing, and Bi's in Bi₂Se₃ by over half."], "caution": "Some of these results are doubtful; see the notes after them.", "structure": {"cell": {"a": 13.789, "b": 5.592, "c": 9.461, "beta": 134.66}, "sites": [["Ba", "4i", 0.2485, 0, 0.7865], ["Cu", "2a", 0, 0, 0], ["Au", "4i", 0.242, 0, 0.3967], ["Au", "8j", 0.0061, 0.2506, 0.2321], ["Bi", "2d", 0, 0.5, 0.5]], "relaxed_in": "r²SCAN", "starting_structure": "a calculated one from the Alexandria database"}, "values": {"sites": {"Ba": {"Vzz_1e21_V_per_m2": 2.59, "asymmetry": 0.72, "isotope": "137Ba", "quadrupole_coupling_size_MHz": 14.8, "highest_NQR_line_MHz": 8.02}, "Cu": {"Vzz_1e21_V_per_m2": -3.8, "asymmetry": 0.19, "isotope": "63Cu", "quadrupole_coupling_size_MHz": 20.2, "highest_NQR_line_MHz": 10.2}, "Au1": {"Vzz_1e21_V_per_m2": -22.7, "asymmetry": 0.04, "isotope": "197Au", "quadrupole_coupling_size_MHz": 300, "highest_NQR_line_MHz": 150}, "Au2": {"Vzz_1e21_V_per_m2": -23.2, "asymmetry": 0.04, "isotope": "197Au", "quadrupole_coupling_size_MHz": 307, "highest_NQR_line_MHz": 154}, "Bi": {"Vzz_1e21_V_per_m2": 64.4, "asymmetry": 0.97, "isotope": "209Bi", "quadrupole_coupling_size_MHz": 657, "highest_NQR_line_MHz": 101}}}, "ground_state": {"method": "r²SCAN", "program": "dft", "energy_above_hull_meV_per_atom": 122, "magnetic_order": "none"}, "notes_on_the_results": {"notes": ["The gradients are for atoms at rest. Vzz is the tensor's principal value of largest size. A coupling is the size of eQVzz/h, for the isotope's tabulated quadrupole moment Q (Stone, IAEA, INDC(NDS)-0833, 2021, and for Bi arXiv:2503.19488). A site's number counts its element's sites in the structure's order.", "By Löwdin's projections in the DFT code, Bi's p orbital along the axis of Vzz holds 1.07 electrons, and the two across it 1.29 each on average. These counts move charge from anions to cations, so they compare only between sites with like neighbours, and to about 0.03 electron. In our tests such counts followed large changes of a gradient, but not always those of about 10%.", "The gradient at Au1 and Au2 is less sure than the known error says. Those of linear gold(I) were 11 to 38% too small, and those of square-planar gold(III) up to 1.9 mm/s off, most of all where the measured one is near zero.", "At Ba, Cu, Au1 and Au2, a coarser mesh of k-points may change the gradient by up to a quarter, or by 0.04 × 10²¹ V/m² where it is small.", "Where the asymmetry is near 1, Vzz's sign and axis say little."]}, "run_times": {"this_property": ["r²SCAN single point with electric field gradients (10 atoms, 1,620 k-points): 57 s on 16 vCPUs (Intel Xeon).", "r²SCAN single point with electric field gradients on a coarser k-mesh as a check (10 atoms, 768 k-points): 62 s on 16 vCPUs (Intel Xeon).", "r²SCAN single point (10 atoms, 360 k-points): 34 s on 16 vCPUs (Intel Xeon).", "Together these used 41 vCPU-minutes."]}}